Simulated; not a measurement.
{"formula": "NiMnF6", "space_group": "R-3", "property": "quasiparticle band gap", "method": {"name": "G₀W₀ from r²SCAN, without phonons or spin–orbit coupling, but for the values that name the coupling", "program": "VASP 6.6.1", "known_error": "In our tests on 16 magnetic insulators of 3d metals, G₀W₀ from r²SCAN missed the measured gap, mostly an optical one, by 0.35 eV on average and by 1.1 at worst, and was usually too narrow."}, "notes": ["The least direct gap is taken within one spin.", "Excitations within a partly filled d shell can absorb light far below this gap.", "VASP gives the quasiparticle levels, in the ground state's magnetic order, and our own scripts extrapolate them in k-points and basis and interpolate them between k-points.", "Coordinates of k are in the reciprocal axes of the conventional cell.", "The remaining notes are on the crystal's structure and ground state.", "r²SCAN+U can choose the wrong magnetic order, or give one to a crystal that really has none."], "caution": "Some of these results are doubtful; see the notes after them.", "values": {"band_gap_eV": 3.82, "gap_type": "between opposite spins", "valence_top_at": "near k = (0.11, 0.22, 1.22)", "conduction_bottom_at": "zone-boundary point k = (0, 0.5, 1)", "least_direct_gap_eV": 4.26, "least_direct_gap_at": "near k = (0.11, 0.22, 0.56)", "numerical_error_eV": 0.09, "band_gap_with_spin_orbit_eV": 3.82, "band_gap_in_r²SCAN_eV": 1.94, "distance_between_the_two_spins'_valence_tops_eV": 0.82, "distance_between_the_two_spins'_conduction_bottoms_eV": 0.41, "quasiparticle_weight_at_valence_top": 0.63, "quasiparticle_weight_at_conduction_bottom": 0.68}, "structure": {"cell": {"a": 4.906, "c": 13.204}, "sites": [["Ni", "3a", 0, 0, 0], ["Mn", "3b", 0, 0, 0.5], ["F", "18f", 0.0184, 0.3796, 0.2461]], "relaxed_in": "r²SCAN+U (U = 2.4 eV on Ni and 1.7 eV on Mn)", "starting_structure": "a calculated one from the Materials Cloud three-dimensional crystals database, as copied in the data set Massive Atomic Diversity"}, "ground_state": {"method": "r²SCAN+U", "program": "our DFT code", "energy_above_hull_meV_per_atom": 0, "band_gap_eV": 2.71, "magnetic_order": "ferromagnetic"}, "notes_on_the_results": {"notes": ["The d orbitals of Mn and Ni are filled as in the ground state, but neither r²SCAN nor G₀W₀ has a U.", "The valence top is in the minority spin, and the conduction bottom in the other.", "The valence top of the minority spin lies 0.82 eV above the other spin's, and the conduction bottom of the majority spin lies 0.41 eV below the other spin's. The two bottoms lie 0.96 eV apart in r²SCAN+U and 0.35 eV apart in r²SCAN.", "By their charge within the atoms' spheres, at the nearest k-points that were calculated, the states at the top are 83% Ni d and 11% F p, and those at the bottom 64% Mn d and 24% F p. Those at the other spin's bottom are 63% Mn d and 25% Ni d. In these runs r²SCAN's own gap is 1.94 eV. The electrons' permittivity ε∞, in the RPA on r²SCAN's orbitals, is 3.4 on the finest mesh. The quasiparticles' weights Z are 0.63 at the top and 0.68 at the bottom.", "Convergence: meshes of 8 and 16 k-points, with the screening and the empty bands cut off at 100 eV, put the two edge states 4.03 eV apart. Extrapolating the mesh changes that by +0.02 eV, and extrapolating the basis by −0.23 eV. These steps are numerical, and only their sum is G₀W₀'s gap. The basis's effect was found on a coarse mesh, with cutoffs of up to 400 eV, and carried to these states by a fit on their orbitals. The gap's numerical error is about ±0.09 eV, mostly from the basis. The error of the conduction bottoms' distance is about ±0.12 eV.", "With spin–orbit coupling and the spins along c, the gap is 3.82 eV and the two spins' conduction bottoms lie 0.38 eV apart. The shifts are those of like states in self-consistent r²SCAN+U, at the edges' k-points and others near them in energy. That run has a U of 4 eV, starts from the collinear filling of the d orbitals, and tries no other."]}, "run_times": {"this_property": ["Our DFT code, r²SCAN+U single point with band energies (8 atoms, 8×8×8 k-mesh, bands at 2 k-points, spin-polarised): 17 s on 4 vCPUs (Intel Xeon 6975P-C)."]}}